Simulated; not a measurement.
{"formula": "Mg3Mn2Al18", "space_group": "Fd-3m", "property": "surface energy and work function", "of": {"face": "(1 1 1)", "terminations": ["Mg, with 3 Al at 0.56 Å beneath it as cut", "3 Al, with 3 Al at 0.24 Å and 6 Al at 0.97 Å beneath it as cut"]}, "method": {"name": "r²SCAN on a slab", "program": "dft", "known_error": "In our r²SCAN tests on four faces of Fe and Ni, work functions were 0.25 to 1.0 eV too low, and Fe's mean surface energy matched measurement; other magnets' are untested."}, "notes": ["The slab was started in the crystal's magnetic order, and no other was tried at the face.", "The surface stress is rough: in our test on one face of a metal, it went from 0.8 to 1.9 N/m with the mesh and the thickness.", "The moments are sizes, for each element's outermost atoms, however deep those lie. Each is within a sphere whose radius is about 0.4 of its atom's shortest bond, so a change in that bond at the face changes the value by that alone.", "The cut breaks 23.4 Mg–Al (3.09 to 3.20 Å), 20.1 Al–Al (2.70 to 2.81 Å), 3.3 Mn–Al (2.55 Å) and 1.1 Mg–Mg (3.12 Å) bonds per nm², for the two new faces together.", "The slab's two sides differ, so its energy and stress are their means, and any pair of numbers is in the order of the terminations.", "The slab is bare and stoichiometric. A learned potential (PET-OMat) chose its cut and starting positions, from which r²SCAN relaxed it, with its middle held. A reconstruction may have been missed, and no other thickness was tried.", "The remaining notes are on the crystal's structure and ground state.", "r²SCAN can give a metal moments that are too large, or that the real one lacks, and can choose the wrong order."], "structure": {"origin_choice": 2, "cell": {"a": 14.394}, "sites": [["Mg", "8a", 0.125, 0.125, 0.125], ["Mg", "16c", 0, 0, 0], ["Mn", "16d", 0.5, 0.5, 0.5], ["Al", "48f", 0.488, 0.125, 0.125], ["Al", "96g", 0.0582, 0.0582, 0.326]], "relaxed_in": "r²SCAN", "starting_structure": "a calculated one from the Materials Project", "slab": {"atoms": 92, "thickness_A": 16.6, "surface_cell": {"a": 10.18, "b": 10.18, "gamma": 120.0}}}, "values": {"mean_surface_energy_J_per_m2": 0.94, "work_function_eV": [4.0, 4.32], "mean_tensile_surface_stress_averaged_over_directions_N_per_m": 2.2, "outer_atoms_move_out_from_slab_middle_A": [{"Mg": -0.26}, {"Al": -0.01}], "moment_within_spheres_of_topmost_atoms_μB": [{"Mn": 3.27}, {"Mn": 2.25}], "their_moment_within_spheres_in_the_crystal_μB": [{"Mn": 2.29}, {"Mn": 2.29}]}, "ground_state": {"method": "r²SCAN", "program": "dft", "energy_above_hull_meV_per_atom": 0, "magnetic_order": "ferromagnetic"}, "notes_on_the_results": {"notes": ["Another cut of this face gives 0.99 J/m², as the mean of its two sides."]}, "run_times": {"this_property": ["The learned potential PET-OMat, first guess at the structure, which DFT may not use (46 atoms): 7 s on 4 vCPUs (Intel Xeon).", "The learned potential PET-OMat, screening and relaxations of candidate slabs, 4 runs: from 55 s (at most 96 atoms, 1 face) to 4.0 min (at most 200 atoms, 5 faces) on 16 vCPUs, summing to 8.2 min.", "r²SCAN relaxation in a fixed cell, 6 runs (92 atoms, spin-polarised, cell with vacuum, 5 steps): from 1.9 min (16 k-points) to 5.0 min (12 k-points) on 16 vCPUs (AMD EPYC), summing to 18 min.", "r²SCAN single point, 9 runs (spin-polarised): from 2.0 min (46 atoms, 288 k-points) to 4.9 min (92 atoms, 24 k-points, cell with vacuum) on 16 vCPUs (AMD EPYC), summing to 29 min.", "Together these used 15 vCPU-hours.", "These runs were for 6 cuts of its faces together."]}}